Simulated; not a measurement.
{"title": "Hf dissolved in Nb₄N₃", "series": ["Guests in Nb₄N₃, on the Nb site", "Hf in conducting nitrides, on a metal's site"], "method": "Plane-wave PAW DFT in our DFT code, in a neutral periodic cell of the ideal crystal, of fixed size, at 0 K, with no zero-point energy or spin–orbit coupling. The learned potential PET-OMat-S 1.0 proposed starting structures, and gives none of the values. r²SCAN relaxed them with quicker settings: a 2×2×2 k-mesh, a smearing of 0.2 eV, coarser grids, larger cores for a host's late metals, and plane waves that fade out around 390 eV. r²SCAN's energies are single points at those structures, on a 6×6×6 mesh (interpolated from a coarser one) with that cutoff at 510 eV and a search for lower electronic and magnetic states, and are extrapolated from a smearing of 0.1 eV to none. PBEsol, RPBE and optB86b-vdW gave single points on the coarse mesh, with spin only where r²SCAN has moments and with those structures stretched to each one's own lattice, and take r²SCAN's correction for the mesh.", "definitions": "A solution energy is that of putting one guest atom in the crystal, and is positive where that costs energy. The guest comes from hexagonal close-packed Hf. A removed host atom goes to a reservoir at either of two limits. Each is where the host meets that pure element (body-centred cubic Nb; N₂ gas) or, if that comes first, where the other element's vacancies cost nothing. Each method has its own limits, which are named as in r²SCAN. These are outer bounds, which ignore antisites, the host's other compounds and any that the guest would form. A relaxation volume is by how much the defect would swell the crystal at a fixed shape (which the bulk modulus also assumes), from the cell's pressure. The strain energy is roughly what that swelling would take off the solution energy, and hasn't been taken off. A route's highest saddle includes the making of any vacancy, and so is its activation energy in equilibrium, along its easiest direction. Routes and sites that aren't listed aren't compared, and may be lower.", "known_errors": "These solution energies haven't been checked against measurements. In compounds, activation energies were on average 51% off the measured ones, and 9 of 10 were too high. That misses our mark for the values. In tests, a final mesh 1.6 times as dense moved 9 solution energies by 0.03 eV on average (0.9% of their size, and 0.06 eV at most). Cells of twice the size moved 15 solution energies by 0.05 eV on average (1.4% of their size, and 0.19 eV at most). VASP in our DFT code's place moved 9 solution energies by 0.01 eV on average (0.3% of their size, and 0.03 eV at most).", "host": {"name": "Nb₄N₃", "structure": "Nb₄N₃ type, which is rock salt with ordered vacancies on a quarter of the nitrogen sites", "space_group": "I4/mmm (139)", "r²SCAN lattice constants, Å": [4.396, 4.396, 8.615], "r²SCAN bulk modulus, GPa": 299, "supercell": "112 sites, at least 12.31 Å from their images", "formation energy, eV per atom": {"r²SCAN": -1.13, "PBEsol": -1.17, "RPBE": -0.84, "optB86b-vdW": -1.16}, "r²SCAN mean Bader charges, e": {"Nb": 1.36, "N": -1.82}, "r²SCAN chemical potentials, in eV from the pure elements'": {"Nb-rich (where N vacancies cost nothing)": {"Nb": -0.1, "N": -2.51}, "N-rich (where Nb vacancies cost nothing)": {"Nb": -1.73, "N": -0.34}}}, "sites": {"on the Nb site": {"solution energy, eV": {"against pure Nb": {"r²SCAN": -1.14, "PBEsol": -1.02, "RPBE": -0.99, "optB86b-vdW": -1.05}, "Nb-rich (where N vacancies cost nothing)": {"r²SCAN": -1.24, "PBEsol": -1.04, "RPBE": -1.07, "optB86b-vdW": -1.07}, "N-rich (where Nb vacancies cost nothing)": {"r²SCAN": -2.87, "PBEsol": -3.07, "RPBE": -2.44, "optB86b-vdW": -3.08}}, "agreement": "r²SCAN, PBEsol, RPBE and optB86b-vdW put its value against pure Nb from -1.14 to -0.99 eV, a spread of 13% of r²SCAN's value.", "in r²SCAN": {"guest's nearest atoms' distances, Å": {"N": [2.19, 2.2, 2.2, 2.2, 2.2]}, "guest's Bader charge, e": 1.94, "guest's Bader volume, Å³": 11.4, "guest's moment, μB": 0.0, "relaxation volume, Å³": 2.2, "those distances in the perfect crystal, Å": {"N": [2.2, 2.2, 2.2, 2.2, 2.23]}, "guest's distance from the site, Å": 0.04, "largest move of a host atom, Å": 0.04, "strain energy of the fixed cell, eV": 0.0, "atoms around the guest (x y z from it, Å)": "N 0.00 0.00 2.19; N -2.20 0.00 0.03; N 2.20 0.00 0.03; N 0.00 2.20 0.03; N 0.00 -2.20 0.03; Nb 0.00 2.23 -2.14; Nb 2.23 0.00 -2.14; Nb 0.00 -2.23 -2.14; Nb -2.23 0.00 -2.15; Nb 0.00 2.21 2.19; Nb -2.21 0.00 2.19; Nb 0.00 -2.21 2.19; Nb 2.21 0.00 2.19; Nb -2.21 2.21 0.11; Nb 2.22 -2.21 0.11; Nb -2.21 -2.22 0.11; Nb 2.21 2.21 0.11", "each Wyckoff site's energy over the lowest, with the quicker settings, eV": [["4c", 0.58], ["4e", 0.0]]}}}, "compared": {"Nb-rich (where N vacancies cost nothing)": {"each route's highest saddle over the guest on its lowest site, eV": {"by Nb vacancies": {"r²SCAN": 5.59, "PBEsol": 6.02, "RPBE": 5.05, "optB86b-vdW": 5.81}}}, "N-rich (where Nb vacancies cost nothing)": {"each route's highest saddle over the guest on its lowest site, or in a pair with a vacancy where that lies lower, eV": {"by Nb vacancies": {"r²SCAN": 4.05, "PBEsol": 3.98, "RPBE": 3.76, "optB86b-vdW": 3.84}}, "such a pair's depth under the lowest site, with its vacancy paid for and with no clusters, eV": {"on Nb sites": {"r²SCAN": 0.08, "PBEsol": -0.07, "RPBE": 0.09, "optB86b-vdW": 0.04}}}}, "run_times": ["r²SCAN relaxation of the perfect supercell, in our DFT code (112 atoms): 61 s on 16 vCPUs (AMD EPYC).", "r²SCAN single points at the full cutoff, on the fine mesh with a search for lower electronic states, and on the coarse mesh, in our DFT code (112 atoms): 877 s on 16 vCPUs (AMD EPYC).", "single points in PBEsol, RPBE, optB86b-vdW, in our DFT code (112 atoms): 143 s on 8 vCPUs (AMD EPYC).", "relaxations of a reference crystal or molecule in each functional, in our DFT code, 8 runs (1 to 7 atoms): 7 to 106 s each on 8 vCPUs (AMD EPYC).", "a search for single sites' forms with the learned potential PET-OMat-S 1.0, which only proposes structures (112 atoms): 96 s on 4 vCPUs (AMD EPYC).", "r²SCAN relaxations of one site, in our DFT code (112 atoms): 233 s on 8 vCPUs (AMD EPYC 9755).", "r²SCAN single points at the full cutoff, on the fine mesh with a search for lower electronic states, and on the coarse mesh, in our DFT code (112 atoms): 42 s on one H100.", "single points in PBEsol, RPBE, optB86b-vdW, in our DFT code (112 atoms): 12 s on one H100."]}